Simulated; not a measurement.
{"fragment": "SiH2Cl", "formula": "SiH2Cl", "covered_by": "F*, 16 in the cell, or 10.1 a nm²", "face": "MnP-type RhSi(011)", "about": "Part of a network of reactions for the thermal atomic layer deposition of RhSi on itself. The slab was cut from the crystal at rev-vdW-DF2's lattice (a = 5.570, b = 3.107, c = 6.393 Å), and is 7.0 Å thick, with its lowest 50% of atoms held and Si outermost. In rev-vdW-DF2 it had the lowest surface energy of 38 endings of 9 low-index faces that aren't polar, each in its smallest cell, at chemical potentials midway between those of the film's equilibria with its two neighbouring solids. In rev-vdW-DF2's tests of this slab with Cl, CO and an adatom, a finer k-mesh than the energies' moved an energy of adsorption by up to 0.02 eV (1.2%), and more held layers by 0.05 eV (3.8%), where the percentages are of those energies' mean size. The film is taken to be this form of the crystal, though it may grow in another, or be amorphous.", "method": "Plane-wave PAW DFT in our DFT code. rev-vdW-DF2 made the structures and vibrations, from starts that learned potentials proposed, and r²SCAN+rVV10, optB88-vdW and RPBE are single points on those structures. optB88-vdW is close kin to rev-vdW-DF2, so their agreement shows little. RPBE has no dispersion, so it binds large fragments too weakly, to the slab and to each other. A star marks what is adsorbed. Energies are electronic, with no zero-point energy unless they say so. PET-MAD ran with D3 dispersion. The slab is Rh48Si48, with its lowest 48 atoms held, in a cell of 1.58 nm² by 22.5 Å, with a dipole correction. Its k-mesh is 2×2 shifted for structures and 2×2 shifted for energies, which are extrapolated from a Gaussian smearing of 0.2 eV. Each energy had a search for lower electronic states. rev-vdW-DF2's also tested for a magnet, and the other methods have spin only where it found one. In a bond or a structure the slab's atoms are marked (s) and the layer's (l), and z is from the slab's highest atom under the layer alone. Atoms count as bonded within 1.22 times the sum of their covalent radii plus 0.1 Å, and hollows of different stacking aren't told apart. Wavenumbers are with the slab held still, so by the reduced mass the stretch of a bond to one of its atoms is too low, by up to about half where that atom is much the lighter. The layer is held still too, so the stretch of a heavy atom's bond to one of its light atoms can be several times too low. The layer's copies are spectators, and whatever the equation names is added to them. Every structure has that same count, which stay whole on the slab but are arranged anew, and its energy is taken against the layer alone, as its own search arranged it, which needn't be the lowest way. What is added can squeeze the spectators into the rest of a small cell, which can cost more than on a wide face at this coverage. Only a metal atom that is added, bare or in a complex, may bond to spectators, and not if one of its ligands is their like. Any other bond to one counts as another species, and so as another step. Whether such a layer would form, or last at a process's temperature, isn't tested here.", "the_layer_alone_in_rev-vdW-DF2": {"copies_by_their_bonds": {"F to 1 Si": 13, "F to 1 Rh and 1 Si": 3}, "it_rebuilds_the_face": "It moves atoms of the slab by up to about 1.8 Å."}, "known_errors": ["Against 9 binding energies of H, O and small molecules on Ru, Rh and Ir, derived from measurements, the mean absolute error was 0.33 eV (29% of the mean size) in rev-vdW-DF2, 0.49 (43%) in r²SCAN+rVV10, 0.33 (29%) in optB88-vdW and 0.29 (25%) in RPBE. In rev-vdW-DF2, all of them were too strong. RPBE's error is mostly that of NH₃ and two alkanes, which it binds too weakly or not at all. In rev-vdW-DF2, 7 differences between them of over 0.2 eV (0.61 on average) were 25% off, and 100% had the right sign. So rev-vdW-DF2 missed our pass mark (0.2 eV and 25%, with differences under 50% off and 85% right in sign). Trends between faces are barely tested. No measured case had a halogen, a precursor or a large ligand, or was on Mo or a compound.", "That check is of clean faces. Among spectators only two values were checked, water's binding among O on Ru and CO's barrier to burning among O on Rh (with 0.44 of a layer, against the measured 0.5), and the mean absolute error was 0.18 eV (20% of the mean size) in rev-vdW-DF2, 0.33 (37%) in r²SCAN+rVV10, 0.18 (21%) in optB88-vdW and 0.27 (30%) in RPBE. These are too few for a pass.", "A lower arrangement may exist. A fragment that is no step's reactant has seldom had such a start.", "Of 161 random states and tops on covered faces, a search twice as long from another seed found one lower by over 0.1 eV for 29 (18%), by 1.12 eV at most, and only a higher one for 25. It found one for 1 of the 2 that had none.", "In 14 random cases with no spin in the narrower cells, VASP's r²SCAN+rVV10 gave the saddles' heights over their two ends within 0.008 eV of this program's on average (1.0% of their mean size), and 0.04 eV at worst."], "search": "The learned potential PET-MAD relaxed 120 starts, and then 64 changes to the lowest. Some were set aside, as a spectator rose out of contact with the slab (17 starts); it bonded to a spectator (14 starts); one of the slab's atoms left its site (14 starts); it broke up (7 starts). Another learned potential relaxed the lowest again. DFT relaxed 5 of the proposed structures.", "reaction": "SiH4(g) + HCl(g) → SiH2Cl* + 1.5 H2(g)", "its_energy_eV": {"covered": {"r²SCAN+rVV10": -2.11, "optB88-vdW": -1.81, "RPBE": -0.8, "signs": "agree"}, "clean": {"rev-vdW-DF2": -2.17, "r²SCAN+rVV10": -2.31, "optB88-vdW": -2.09, "RPBE": -1.35}}, "rise_from_the_clean_face_eV": {"rev-vdW-DF2": 0.29, "r²SCAN+rVV10": 0.2, "optB88-vdW": 0.28, "RPBE": 0.55, "range": "0.35 eV, 106% of their mean size (0.09 eV without RPBE)", "signs": "agree"}, "in_rev-vdW-DF2": {"bonded": "Si to 2 Rh; H to 1 Rh", "bonded_on_the_clean_face": "Si to 2 Rh; H to 1 Rh; Cl to 1 Si", "bonds_to_the_slab_Å": {"Si1–Rh(s)": [2.31, 2.65], "H2–Rh(s)": [1.65]}, "own_bonds_Å": {"Si1–H2": 1.77, "Si1–H3": 1.51, "Si1–Cl4": 2.04}, "bader_charge_e": 0.49, "bader_charges_e": {"Si1": 2.04, "H2": -0.31, "H3": -0.6, "Cl4": -0.65}, "work_function_eV": {"the_layer_alone": 6.81, "with_it": 6.61}, "wavenumbers_cm-1": "51 97 147 174 289 557 575 675 774 957 1722 2010", "to_the_nearest_spectators_Å": ["H2–F(l) 2.28", "H2–F(l) 2.40", "Si1–F(l) 2.57"], "structure_Å": "Si1 0.00 0.00 -0.05; H2 1.21 -1.28 -0.24; H3 1.02 1.09 0.17; Cl4 -0.45 -0.75 1.79; Rh(s) -1.13 0.05 -2.06; Rh(s) 1.01 -1.69 -1.83; F(l) 3.20 -0.62 0.64; F(l) 1.42 -3.54 0.55; F(l) -1.30 2.14 0.53"}, "doubts": ["Some of these results are doubtful; see the notes after them."], "notes_on_the_results": {"doubts": ["SiH2Cl*, with the layer, moves an atom of the slab by about 1.8 Å, so it doesn't simply lie on the face as that was cut.", "In rev-vdW-DF2 1 of 5 starts of SiH2Cl* didn't stay as they were. The lowest of those became SiHCl* + H*, 0.34 eV below the given state, which may be short-lived.", "In rev-vdW-DF2 1 of 5 starts of SiH2Cl* on the clean face didn't stay as they were. The lowest of those became SiH2* + Cl*, 0.11 eV below the given state, which may be short-lived."]}, "run_times": ["a search for a fragment's layers with the learned potential PET-MAD (128 atoms): 7,575 s on 16 vCPUs (AMD EPYC).", "anneals by molecular dynamics, and relaxations with a learned potential, and not DFT (112 atoms): 118 s on one shared H100.", "relaxations with a learned potential, and not DFT, 2 runs (112 to 116 atoms): 2 to 3 s each on one shared H100.", "rev-vdW-DF2 relaxation of a slab in our DFT code, 10 runs (112 to 116 atoms): 117 to 798 s each on 16 vCPUs (AMD EPYC, Intel Xeon).", "rev-vdW-DF2 single point on a slab in our DFT code, with a search for lower electronic states, 4 runs (112 to 116 atoms): 31 to 423 s each on 16 vCPUs (AMD EPYC).", "a search for a fragment's poses with the learned potential PET-MAD (100 atoms): 187 s on 16 vCPUs (AMD EPYC).", "a search for a fragment's poses among spectators with the learned potential PET-MAD (116 atoms): 1,028 s on 16 vCPUs (AMD EPYC).", "r²SCAN+rVV10 single point on a slab in our DFT code, with a search for lower electronic states, 2 runs (112 to 116 atoms): 178 to 248 s each on 16 vCPUs (AMD EPYC).", "optB88-vdW single point on a slab in our DFT code, with a search for lower electronic states, 2 runs (112 to 116 atoms): 50 to 108 s each on 16 vCPUs (AMD EPYC, Intel Xeon).", "RPBE single point on a slab in our DFT code, with a search for lower electronic states, 2 runs (112 to 116 atoms): 29 to 35 s each on 16 vCPUs (AMD EPYC).", "rev-vdW-DF2 force constants of an adsorbate by finite differences in our DFT code (116 atoms): 411 s on 16 vCPUs (AMD EPYC)."]}